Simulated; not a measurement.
{"fragment": "Ti(NH)Cl4", "formula": "TiHNCl4", "face": "TiN(100)", "about": "Part of a network of reactions for the thermal atomic layer deposition of TiN on itself. The slab was cut from the crystal at rev-vdW-DF2's lattice (a = 4.230 Å), and is 6.4 Å thick, with its lowest 50% of atoms held and N and Ti outermost. In rev-vdW-DF2 it had the lowest surface energy of 6 endings with the film's own formula, of 6 low-index faces that aren't polar, each in its smallest cell. In rev-vdW-DF2's tests of this slab with Cl, CO and an adatom, a finer k-mesh than the energies' moved an energy of adsorption by up to 0.03 eV (1.4%), a wider cell (where the site was the same) by 0.010 eV (0.5%), and more held layers by 0.12 eV (6.2%), where the percentages are of those energies' mean size. Its low work function can bring the program's warning of density in the vacuum, but 7.5 Å more vacuum moved the energies of NH₃, NH₂ and Br by under 0.001 eV (0.1% of their binding). Vibrations are taken on a rigid slab, so by the reduced mass the stretch of a bond to one of its N, other than H's, can be a quarter or more too low.", "method": "Plane-wave PAW DFT. rev-vdW-DF2 made the structures and vibrations, from starts that learned potentials proposed, and r²SCAN+rVV10, optB88-vdW and RPBE are single points on those structures. optB88-vdW is close kin to rev-vdW-DF2, so their agreement shows little, and RPBE has no dispersion, so it binds large fragments too weakly. A star marks what is adsorbed. Each fragment is alone in its cell on a clean face, where a film that grows is crowded and rough. Energies are electronic, with no zero-point energy unless they say so. The slab is Ti48N48, with its lowest 48 atoms held, in a cell of 1.07 nm² by 25 Å, with a dipole correction. Its k-mesh is 2×2 shifted for structures and 3×3 for energies, which are extrapolated from a Gaussian smearing of 0.2 eV. Each energy had a search for lower electronic states. rev-vdW-DF2's also tested for a magnet, and the other methods have spin only where it found one. Free molecules and solids were relaxed in rev-vdW-DF2 too, in cells and meshes of their own, and each method has one cutoff for them and the slab. Atoms count as bonded within 1.22 times the sum of their covalent radii plus 0.1 Å, and hollows of different stacking aren't told apart. Wavenumbers are with the slab held still, so by the reduced mass the stretch of a bond to one of its atoms is too low, by up to about half where that atom is much the lighter.", "search": "The learned potential PET-MAD relaxed 112 starts, which were made by docking it at random sites. It then tried 96 changes to the lowest. Another learned potential relaxed 144 more starts. DFT relaxed 2 of the proposed structures.", "known_errors": ["Against 9 binding energies of H, O and small molecules on Ru, Rh and Ir, derived from measurements, the mean absolute error was 0.33 eV (29% of the mean size) in rev-vdW-DF2, 0.49 (43%) in r²SCAN+rVV10, 0.33 (29%) in optB88-vdW and 0.29 (25%) in RPBE. In rev-vdW-DF2, all of them were too strong. RPBE's error is mostly that of NH₃ and two alkanes, which it binds too weakly or not at all. In rev-vdW-DF2, 7 differences between them of over 0.2 eV (0.61 on average) were 25% off, and 100% had the right sign. So rev-vdW-DF2 missed our pass mark (0.2 eV and 25%, with differences under 50% off and 85% right in sign). Trends between faces are barely tested. No measured case had a halogen, a precursor or a large ligand, or was on Mo or a compound.", "In all 26 whole reactions that were checked against tabulated enthalpies (of metal halides, carbonyls and RuO₄), all four methods put the way from the gaseous precursor to the film too far uphill, by a mean 1.6 to 1.9 eV a molecule (47% to 57% of the mean size). Their spread doesn't show this error, and how it's shared among the steps is unknown.", "A random 75 early fragments were searched again, about three times as hard and from another seed. In rev-vdW-DF2 that found a state over 0.1 eV lower (3% of a mean formation energy) in 6 of them, by at most 0.8 eV. The larger ones among them had had about 50 to 65 starts on PET-MAD, where later ones have 112."], "first_starts_that_became_something_else_on_PET-MAD": {"Ti(NH)Cl3* + Cl*": 25}, "formation_energy_eV": {"reaction": "Ti(solid) + 4 HCl(g) + NH3(g) → Ti(NH)Cl4* + 3 H2(g)", "rev-vdW-DF2": -8.32, "r²SCAN+rVV10": -9.24, "optB88-vdW": -8.89, "RPBE": -6.26, "range": "2.98 eV, 36% of their mean size (0.92 eV without RPBE)", "signs": "agree"}, "in_rev-vdW-DF2": {"bonded": "Ti to 1 N and 4 Ti; Cl to 1 Ti (×3); N to 1 Ti", "bonds_to_the_slab_Å": {"Ti1–N(s)": [2.23], "Ti1–Ti(s)": [2.97, 3.24, 3.24, 3.37], "Cl2–Ti(s)": [2.44], "Cl3–Ti(s)": [2.42], "Cl5–Ti(s)": [2.44], "N6–Ti(s)": [1.95]}, "own_bonds_Å": {"Ti1–Cl2": 2.44, "Ti1–Cl3": 2.62, "Ti1–Cl4": 2.26, "Ti1–Cl5": 2.44, "Ti1–N6": 1.86, "N6–H7": 1.02}, "bader_charge_e": -1.41, "bader_charges_e": {"Ti1": 1.91, "Cl2": -0.63, "Cl3": -0.66, "Cl4": -0.55, "Cl5": -0.63, "N6": -1.23, "H7": 0.38}, "work_function_eV": {"clean": 3.17, "with_it": 5.28}, "d_band_centre_of_the_bonded_atoms_when_clean_eV": 0.79, "largest_move_of_a_slab_atom_Å": 0.27, "wavenumbers_cm-1": "73 77 85 103 125 136 145 172 189 217 233 235 243 259 295 376 474 506 646 650 3411", "poses_and_their_eV_above_it_on_the_structures_mesh": [["Ti to 1 N and 4 Ti; Cl to 1 Ti (×3); N to 1 Ti", 0.0], ["Cl to 1 Ti (×4)", 0.42]], "structure_Å": "Ti1 0.00 0.00 2.38; Cl2 0.25 -2.43 2.41; Cl3 -2.56 -0.51 2.43; Cl4 0.11 0.02 4.63; Cl5 -0.70 2.34 2.41; N6 1.79 0.36 2.07; H7 2.51 0.49 2.79; Ti(s) -2.36 -0.47 0.02; Ti(s) 0.19 -2.17 -0.02; Ti(s) 1.88 0.38 0.12; Ti(s) -0.66 2.08 -0.02; N(s) -0.23 -0.05 0.16"}, "run_times": ["a search for a fragment's poses with the learned potential PET-MAD (103 atoms): 474 s on 16 vCPUs (Intel Xeon).", "relaxations with a learned potential, and not DFT (103 atoms): 18 s on one shared H100.", "rev-vdW-DF2 relaxation of a slab, 3 runs (96 to 103 atoms): 72 to 437 s each on 16 vCPUs (Intel Xeon).", "rev-vdW-DF2 single point on a slab, with a search for lower electronic states, 3 runs (96 to 103 atoms): 53 to 398 s each on 16 vCPUs (AMD EPYC, Intel Xeon).", "r²SCAN+rVV10 single point on a slab, with a search for lower electronic states, 2 runs (96 to 103 atoms): 141 to 361 s each on 16 vCPUs (AMD EPYC, Intel Xeon).", "optB88-vdW single point on a slab, with a search for lower electronic states, 2 runs (96 to 103 atoms): 53 to 115 s each on 16 vCPUs (AMD EPYC, Intel Xeon).", "RPBE single point on a slab, with a search for lower electronic states, 2 runs (96 to 103 atoms): 79 to 125 s each on 16 vCPUs (AMD EPYC, Intel Xeon).", "rev-vdW-DF2 force constants of an adsorbate by finite differences in the DFT code, 2 runs (103 atoms): 414 to 682 s each on 16 vCPUs (AMD EPYC, Intel Xeon)."]}